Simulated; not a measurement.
{"formula": "Mg8IrAg2", "space_group": "Immm", "property": "electric field gradients and quadrupole couplings", "method": {"name": "r²SCAN", "program": "our DFT code", "known_error": "These runs use's own PAW data, which differ from the ground state's."}, "notes": ["The gradients are for atoms at rest. Vzz is the tensor's principal value of largest size. A coupling is the size of eQVzz/h, for the isotope's tabulated quadrupole moment Q (Stone, IAEA, INDC(NDS)-0833, 2021). A site's number counts its element's sites in the structure's order.", "Spin–orbit coupling is left out, which can move the gradients at and beside Ir. In our tests it moved some heavy elements' by next to nothing, and Bi's in Bi₂Se₃ by over half."], "caution": "Some of these results are doubtful; see the notes after them.", "structure": {"cell": {"a": 4.523, "b": 7.444, "c": 12.457}, "sites": [["Mg", "4g", 0, 0.2984, 0], ["Mg", "4i", 0, 0, 0.1387], ["Mg", "8l", 0, 0.2263, 0.3499], ["Ir", "2b", 0, 0.5, 0.5], ["Ag", "4j", 0.5, 0, 0.3062]], "relaxed_in": "r²SCAN", "starting_structure": "a calculated one from the Alexandria database"}, "values": {"sites": {"Mg1": {"Vzz_1e21_V_per_m2": 0.25, "asymmetry": 0.18, "isotope": "25Mg", "quadrupole_coupling_size_MHz": 1.21, "highest_NQR_line_MHz": 0.359}, "Mg2": {"Vzz_1e21_V_per_m2": 1.57, "asymmetry": 0.74, "isotope": "25Mg", "quadrupole_coupling_size_MHz": 7.55, "highest_NQR_line_MHz": 2.09}, "Mg3": {"Vzz_1e21_V_per_m2": -1.55, "asymmetry": 0.79, "isotope": "25Mg", "quadrupole_coupling_size_MHz": 7.48, "highest_NQR_line_MHz": 2.05}, "Ir": {"Vzz_1e21_V_per_m2": 9.12, "asymmetry": 0.9, "Vzz_axis": "along c", "isotope": "191Ir", "quadrupole_coupling_size_MHz": 180, "highest_NQR_line_MHz": 101}, "Ag": {"Vzz_1e21_V_per_m2": 1.69, "asymmetry": 0.99}}}, "ground_state": {"method": "r²SCAN", "program": "our DFT code", "energy_above_hull_meV_per_atom": 41, "magnetic_order": "none"}, "repeats": [{"of": "a calculation of field gradients", "report": ["Electric field gradients at Ir, by VASP in r²SCAN, for the crystal at rest. Vzz is the tensor's principal value of largest size, in 10²¹ V/m², and η its asymmetry. C_Q is the size of eQVzz/h, for ¹⁹¹Ir, which has spin 3/2 and Q = +816 mb. Every atom is held where it was in our DFT code's calculation of the field gradients.", "Ir: Vzz = −11.0 along b and η = 0.78, so ¹⁹¹Ir has C_Q = 217 MHz and its NQR line at 119 MHz.", "Vzz at other sites: Mg1 +0.26, Mg2 +1.65, Mg3 −1.63 (with η = 0.81, so of unsure sign), Ag +1.72 (with η = 0.96, so of unsure sign).", "Spin–orbit coupling is left out, which can move the gradients at and beside Ir.", "The number of sites follows from the structure, which the repeat holds, so it isn't checked.", "In our repeats of about 150 crystals, VASP's gradients of over 10²¹ V/m² at Os to Hg differed in size from those of our DFT code by a median 19%, and were the larger four times in five."]}], "notes_on_the_results": {"notes": ["By Löwdin's projections in our DFT code, Ir's d orbitals hold 8.77 electrons, and dxy + dx²−y² − (dxz + dyz)/2 − dz² is 0.00, with z along the axis of Vzz. These counts move charge from anions to cations, so they compare only between sites with like neighbours, and to about 0.03 electron. A positive imbalance makes Vzz more positive, but uneven p orbitals, which aren't counted, often outweigh it.", "The gradient at Ir is less sure than the known error says.", "At Mg1, Mg2, Mg3 and Ag, a coarser mesh of k-points may change the gradient by up to a quarter, or by 0.04 × 10²¹ V/m² where it is small.", "Where the asymmetry is near 1, Vzz's sign and axis say little."]}, "run_times": {"this_property": ["Our DFT code, r²SCAN single point with electric field gradients (11 atoms, 960 k-points): 51 s on 4 vCPUs (Intel Xeon).", "Our DFT code, r²SCAN single point with electric field gradients on a coarser k-mesh as a check (11 atoms, 480 k-points): 62 s on 4 vCPUs (Intel Xeon).", "Our DFT code, r²SCAN single point (11 atoms, 480 k-points): 11 s on 16 vCPUs (AMD EPYC).", "Together these used 10 vCPU-minutes."]}}